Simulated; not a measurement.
{"formula": "K2Sc2NpSe6", "space_group": "C2/m", "property": "Bader charges", "method": {"name": "r²SCAN+rVV10, with Bader's analysis of the density", "program": "our DFT code", "known_error": "In our tests on over 100 crystals, our DFT code's and VASP's mean charges of an element differed by 0.01 e in the median, and by about 0.3 e at most, in perchlorates, where our DFT code's match a calculation with all the electrons."}, "notes": ["A Bader charge is not an oxidation state: in a salt it's usually smaller, and in an alloy it also counts how the atoms share the space.", "Our own script averages the atoms' charges, and gives any maximum of the density on a bond between two like atoms of a non-metal or metalloid to those atoms.", "The values leave out spin–orbit coupling.", "The remaining notes are on the crystal's structure and ground state.", "A partly filled 5f shell has several states in r²SCAN, and a calculation can end in one that is up to 0.1 eV per atom above the lowest, with another gap and another ranking of the magnetic orders.", "The ground state's moments on neptunium are the spins alone, without the orbital moments that spin–orbit coupling brings. The real moments on neptunium, and their order, may be quite different, or they may vanish.", "r²SCAN puts the filled 5f levels of neptunium too high and the empty ones too low, so the real gap may be much wider than r²SCAN's.", "With spin–orbit coupling a gap in r²SCAN+rVV10 is usually too narrow, so it needn't be nearer the real one than the gap without.", "r²SCAN+rVV10 can choose the wrong magnetic order, or give one to a crystal that really has none."], "caution": "The crystal's structure or ground state is in some doubt; see the notes after the results.", "values": {"mean_charges_e": {"K": 0.81, "Sc": 1.82, "Np": 1.9, "Se": -1.19}, "mean_basin_volumes_Å3": {"K": 22.0, "Sc": 10.9, "Np": 20.0, "Se": 37.4}}, "structure": {"cell": {"a": 6.885, "b": 11.993, "c": 8.014, "beta": 106.52}, "sites": [["K", "4g", 0, 0.1649, 0], ["Sc", "4h", 0, 0.333, 0.5], ["Np", "2c", 0, 0, 0.5], ["Se", "4i", 0.279, 0, 0.3019], ["Se", "8j", 0.2367, 0.1711, 0.6978]], "relaxed_in": "r²SCAN+rVV10", "starting_structure": "a calculated one from the Alexandria database"}, "ground_state": {"method": "r²SCAN+rVV10", "program": "our DFT code", "energy_above_hull_meV_per_atom": 8, "magnetic_order": "antiferromagnetic"}, "notes_on_the_results": {"notes": ["The basins leave out 2% of the cell, where the density is under 0.001 electrons per bohr³.", "The remaining notes are on the crystal's structure and ground state.", "The ground state's band edges weren't searched for again with spin–orbit coupling, so its gap with that may be too wide."]}, "run_times": {"this_property": ["Our DFT code, r²SCAN+rVV10 single point with Bader charges (22 atoms, 60 k-points, spin-polarised): 78 s on 16 vCPUs (AMD EPYC)."]}}